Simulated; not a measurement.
{"formula": "Ca2Y2Zn3", "space_group": "R-3m", "property": "orbital make-up of the electronic states", "method": {"name": "r²SCAN, with Löwdin's projections of the states", "program": "our DFT code", "known_error": "In our tests on 61 crystals, our DFT code and VASP agreed within 0.05 eV on a centre and 1 point on a share nine times in ten, but another choice of orbitals often changes a share by 10 to 60% of itself, and typically moves a centre by 0.1 eV, or by 0.3 for an early metal's d and 0.7 for a metal's p."}, "notes": ["Our DFT code projects the states on free atoms' orbitals, made orthogonal by Löwdin's method, and our own script averages over energy, so counts and shares are approximate.", "A shell's centre is the mean energy of the middle 80% of its filled states, over all its element's atoms, and its marks are the means around their 10% and 90% points. Its count includes its share of the bonds, so a formally empty shell has one too.", "In our tests against measurement (in arXiv:1505.05245 and arXiv:2007.11150), r²SCAN put the d states of Zn and Cd 1.6 to 3.2 eV too high.", "Energies are from the Fermi level, and states are counted down to −17 eV. A shell may have gaps between its marks, so its centre is a mean and needn't be a level. Weight in a distant band can pull a mark far out, and the centre too.", "Densities of states are of both spins, and are converged to about 5%, except beside narrow peaks and in dips. Those at the Fermi level are averaged over about 0.1 eV, so beside a steep edge they take in its tail.", "The rest of the states lies in shells that aren't named, such as most elements' outer s, or in no orbital, as between the atoms. Most metals' empty p shells aren't projected on, so their neighbours' counts and shares take in part of that weight.", "The empty d shell of Ca is projected on for the shares, and not for the counts.", "The d shells of Ca and Y are wide enough to take in part of the neighbours' states, so their weight in the filled states and at the Fermi level can be too high."], "structure": {"cell": {"a": 5.008, "c": 25.267}, "sites": [["Ca", "6c", 0, 0, 0.1268], ["Y", "6c", 0, 0, 0.3763], ["Zn", "3a", 0, 0, 0], ["Zn", "6c", 0, 0, 0.2574]], "relaxed_in": "r²SCAN", "starting_structure": "a calculated one from the Alexandria database"}, "values": {"filled_shells": {"Y 4d": {"electrons_per_atom": 2.7, "centre_eV": -1.54, "lower_mark_eV": -4.5, "upper_mark_eV": -0.2}, "Zn 3d": {"electrons_per_atom": 10.0, "centre_eV": -7.2, "lower_mark_eV": -7.3, "upper_mark_eV": -7.0}}, "states_at_the_fermi_level_per_eV_per_atom": 0.46, "mean_states_per_eV_per_atom_in_ranges_from_the_fermi_level": {"−1.5 to 0 eV": 0.7, "−0.3 to 0 eV": 0.83, "0 to 0.3 eV": 0.64, "0 to 1.5 eV": 0.73}, "shares_at_the_fermi_level_percent": {"Y 4d": 42, "Ca 3d": 25, "Zn 3d": 1, "the rest": 32}, "states_at_the_fermi_level_per_eV_per_atom_of_its_element": {"Ca 3d": 0.4, "Y 4d": 0.68, "Zn 3d": 0.007}}, "ground_state": {"method": "r²SCAN", "program": "our DFT code", "energy_above_hull_meV_per_atom": 76, "magnetic_order": "none"}, "notes_on_the_results": {"notes": ["Within 1.5 eV of the Fermi level the density of states, per eV and atom and averaged over about 0.1 eV, is highest (1.22) at +1.45 eV. Within 1.5 eV of the Fermi level it is lowest (0.27) at +1.15 eV."]}, "run_times": {"this_property": ["Our DFT code, r²SCAN single point with density of states, 2 runs (7 atoms, 8×8×8 k-mesh, 15×15×15 k-mesh for the density of states): 19 to 20 s each on 16 vCPUs (AMD EPYC).", "Of these, the runs added for the analysis of the shells (methods run: r²SCAN) used 5.3 vCPU-minutes.", "Of these, the runs added for the analysis of the Fermi level (methods run: r²SCAN) used 5.1 vCPU-minutes.", "A calculation may also rest on runs that weren't added for it."]}}